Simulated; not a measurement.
{"formula": "Na4Er3BiS8", "space_group": "R-3m", "property": "effective masses", "method": {"name": "r²SCAN without spin–orbit coupling or phonons, as the bare bands' conductivity masses, averaged over each edge's carriers at 300 K", "program": "Our DFT code and BoltzTraP2 26.3.1", "known_error": "Without spin–orbit coupling, masses in compounds of Tl, Pb, Bi, Po or At can be far off, and in our tests on two lead chalcogenides were about four times the measured ones or more."}, "notes": ["A carrier's mass is the harmonic mean over directions.", "The distance to the next band is the least at one k-point, among the states within 0.1 eV of the edge.", "Spin–orbit coupling on its heavy atoms can change the masses markedly.", "Real 4f levels, which are left out, can lie within the gap, and then take the place of a band edge.", "The calculated cell is nearly 4 copies of a smaller one. That folds the bands, so the next band can be the same one, brought from another wavevector.", "The remaining notes are on the crystal's structure and ground state.", "Er is calculated as trivalent, with its 4f electrons held in the core, so their moment and levels are left out. Its PAW file is pslibrary's, regenerated with an added f projector that was set by agreement with VASP.", "Without spin–orbit coupling, the gap in r²SCAN of a compound of Pb, Bi or Po can be far wider than the real one, as it is in PbTe and Bi₂Te₃.", "With spin–orbit coupling a gap in r²SCAN is usually too narrow, so it needn't be nearer the real one than the gap without.", "The ground state's values with spin–orbit coupling are our DFT code's without it, plus the changes that VASP finds in r²SCAN, since our DFT code can't add it with our PAW files that hold 4f electrons in the core."], "caution": "The crystal's structure or ground state is in some doubt; see the notes after the results.", "values": {"electron_mass_mₑ": 0.69, "electron_masses_by_direction_mₑ": {"in the ab plane": 0.63, "along c": 0.88}, "electron_density_of_states_mass_mₑ": 1.1, "effective_density_of_conduction_states_at_300_K_per_cm3": 3.1e+19, "distance_to_the_next_conduction_band_eV": 0.0, "hole_mass_mₑ": 1.3, "hole_masses_by_direction_mₑ": {"in the ab plane": 0.96, "along c": 4.8}, "hole_density_of_states_mass_mₑ": 5.9, "effective_density_of_valence_states_at_300_K_per_cm3": 3.6e+20, "distance_to_the_next_valence_band_eV": 0.47}, "structure": {"cell": {"a": 7.934, "c": 19.882}, "sites": [["Na", "3a", 0, 0, 0], ["Na", "9e", 0.5, 0, 0], ["Er", "9d", 0.5, 0, 0.5], ["Bi", "3b", 0, 0, 0.5], ["S", "6c", 0, 0, 0.2417], ["S", "18h", 0.1624, 0.8376, 0.0901]], "relaxed_in": "r²SCAN", "starting_structure": "a calculated one from the Alexandria database"}, "ground_state": {"method": "r²SCAN", "program": "our DFT code", "energy_above_hull_meV_per_atom": 2, "magnetic_order_without_4f_moments": "none"}, "notes_on_the_results": {"notes": ["Two bands meet at the conduction bottom, to within 5 meV.", "The remaining notes are on the crystal's structure and ground state.", "The ground state's band edges weren't searched for again with spin–orbit coupling, so its gap with that may be too wide."]}, "run_times": {"this_property": ["Our DFT code, r²SCAN single point with band energies, 2 runs (16 atoms, 3×3×3 k-mesh): 8 s (bands at 1 k-point) and 22 s (bands at 28 k-points) on 4 vCPUs (Intel Xeon).", "Our DFT code, r²SCAN single point with band energies, 4 runs (16 atoms, 3×3×3 k-mesh): from 11 s (bands at 180 k-points) to 37 s (bands at 320 k-points) on 16 vCPUs (Intel Xeon), summing to 88 s.", "BoltzTraP2, band interpolation and Boltzmann transport (16 atoms, 7 bands, 427 irreducible k-points): 4 s on 4 vCPUs (AMD EPYC).", "Together these used 26 vCPU-minutes."]}}